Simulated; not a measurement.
{"series": "The resistance of grain boundaries in Pd (fcc): symmetric tilt about [1-10]", "what_changes": "the tilt angle, which is 0° on (001). A member keeps its usual name, which may be another description of the same boundary.", "about": "These values are gathered from the members' own records, and the series may have further members that aren't given here. A pair of members is compared in the methods that have both. The methods disagree on it if two put it in opposite orders, each by more than any stated margin, and it's otherwise too close to tell if one is within that margin. Signs are counted likewise. A percentage is null where the mean size is within the margin. Agreement between methods doesn't show that they're right.", "quantities": [{"quantity": "the specific resistance at 300 K, in fΩ m²", "methods_and_checks": ["The resistance leaves out the perfect crystals' ballistic one. This method missed its lab check. As a share of what measured polycrystals show for each boundary crossed, which is itself uncertain by up to twofold, the median resistance of clean coincidence boundaries was about 90% in Al, 20% in Cu and 20% in Ni. Against less certain measurements it was about 50% in Au and 80% in Mo. Aluminium's coherent twin resisted 9 times as much as in its one measurement, in each of two programs. Earlier studies by this method missed too, as real boundaries in bulk metals resisted more than the calculated ones."], "members": [{"member": "Σ83 (119)[1-10] symmetric tilt boundary, at 17.9°"}, {"member": "Σ51 (117)[1-10] symmetric tilt boundary, at 22.8°"}, {"member": "Σ27 (115)[1-10] symmetric tilt boundary, at 31.6°"}, {"member": "Σ9 (114)[1-10] symmetric tilt boundary, at 38.9°"}, {"member": "Σ11 (113)[1-10] symmetric tilt boundary, at 50.5°"}, {"member": "Σ33 (225)[1-10] symmetric tilt boundary, at 59.0°"}, {"member": "Σ67 (337)[1-10] symmetric tilt boundary, at 62.4°"}, {"member": "Σ3 (112)[1-10] symmetric tilt boundary, at 70.5°"}, {"member": "Σ43 (335)[1-10] symmetric tilt boundary, at 80.6°"}, {"member": "Σ99 (557)[1-10] symmetric tilt boundary, at 90.6°"}, {"member": "Σ17 (334)[1-10] symmetric tilt boundary, at 93.4°"}, {"member": "Σ3 (111)[1-10] symmetric tilt boundary, at 109.5°"}, {"member": "Σ11 (332)[1-10] symmetric tilt boundary, at 129.5°"}, {"member": "Σ59 (553)[1-10] symmetric tilt boundary, at 134.0°"}, {"member": "Σ9 (221)[1-10] symmetric tilt boundary, at 141.1°"}, {"member": "Σ19 (331)[1-10] symmetric tilt boundary, at 153.5°"}, {"member": "Σ33 (441)[1-10] symmetric tilt boundary, at 159.9°"}, {"member": "Σ51 (551)[1-10] symmetric tilt boundary, at 163.9°"}, {"member": "Σ99 (771)[1-10] symmetric tilt boundary, at 168.5°"}]}]}